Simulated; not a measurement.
{"formula": "Bi4SeS5", "space_group": "C2/m", "property": "spin–orbit splittings at the band edges", "method": {"name": "r²SCAN with spin–orbit coupling", "program": "dft", "known_error": "In our tests on 11 semiconductors with no atom heavier than tellurium, r²SCAN's split-off energies were typically 5% under the measured ones (in Carrier and Wei, arXiv:cond-mat/0403409), while its gaps are usually too narrow, and its spin splittings have had only one test against measurement (Sakano et al., arXiv:1205.3005)."}, "notes": ["The bands, and so the gap, were made self-consistent with spin–orbit coupling, with no atom moved.", "The crystal has an inversion, which with time reversal keeps every level twofold, so no band's spins are split.", "Coordinates of k are in the reciprocal axes of the conventional cell.", "The remaining notes are on the crystal's structure and ground state.", "The ground state's two gaps alone don't show whether spin–orbit coupling has inverted the bands.", "Without spin–orbit coupling, the gap in r²SCAN+rVV10 of a compound of Pb, Bi or Po can be far wider than the real one, as it is in PbTe and Bi₂Te₃.", "With spin–orbit coupling a gap in r²SCAN+rVV10 is usually too narrow, unless the bands are inverted, so it needn't be nearer the real one than the gap without."], "caution": "Some of these results are doubtful; see the notes after them.", "structure": {"cell": {"a": 17.618, "b": 4.066, "c": 8.15, "beta": 105.84}, "sites": [["Bi", "4i", 0.1827, 0, 0.1146], ["Bi", "4i", 0.4844, 0, 0.7229], ["Se", "2a", 0, 0, 0], ["S", "2c", 0, 0, 0.5], ["S", "4i", 0.3377, 0, 0.1353], ["S", "4i", 0.3327, 0, 0.6524]], "relaxed_in": "r²SCAN+rVV10", "starting_structure": "a calculated one from the Alexandria database"}, "values": {"r²SCAN_gap_without_the_coupling_eV": 0.74, "r²SCAN_gap_with_the_coupling_eV": 0.23, "valence_top_at": "near k = (0.04, 0.21, −0.5)", "conduction_bottom_at": "near k = (0.39, 0, −0.01)", "valence_spin_splitting_meV": 0, "valence_spin_splitting_coefficient_α_eV_Å": 0, "conduction_spin_splitting_meV": 0, "conduction_spin_splitting_coefficient_α_eV_Å": 0}, "ground_state": {"method": "r²SCAN+rVV10", "program": "dft", "energy_above_hull_meV_per_atom": 102, "magnetic_order": "none"}, "notes_on_the_results": {"notes": ["In so narrow a gap the coupling may have inverted the bands, which this calculation doesn't check.", "Without the coupling, neither edge is a threefold level that lies clear of the other bands, so no split-off energy is given."]}, "run_times": {"this_property": ["r²SCAN single point, 2 runs (10 atoms): 6 s (36 k-points) and 20 s (160 k-points) on 4 vCPUs (Intel Xeon).", "r²SCAN single point with band energies, 3 runs (10 atoms, 96 k-points): from 10 s (bands at 15 k-points) to 59 s (bands at 157 k-points) on 4 vCPUs (Intel Xeon), summing to 97 s.", "r²SCAN+SOC single point with band energies (10 atoms, 60 k-points, with a search for the band edges over many further k-points): 21 s on 16 vCPUs (AMD EPYC).", "Together these used 14 vCPU-minutes."]}}